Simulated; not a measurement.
{"material": "amorphous Si₈₀Sr₁₂Ca₈ oxide", "nominal_atomic_percent": {"Ca": 2.86, "O": 64.29, "Si": 28.57, "Sr": 4.29}, "how_its_cells_were_made": "The learned potential PET-MAD-S 1.6 cooled 6 melts of about 100 atoms (starting temperature 4100 to 4500 K) at 90 to 99 K/ps, with its pressure corrected to DFT's, to 45% of their starting temperature, and then to 300 K in a few ps. VASP, in r²SCAN+rVV10 without spin, then relaxed each glass's atoms and volume at 0 K. Springs kept the hot anions from pairing. So fast a quench leaves more disorder than a real glass has, and the composition may really crystallise or unmix.", "cell": "Number 1 of 6. One cell's values scatter about the glass's.", "atoms_in_the_cell": {"Ca": 3, "O": 65, "Si": 29, "Sr": 4}, "structure": {"method": "A learned potential's quench, last relaxed in r²SCAN+rVV10 by our DFT code.", "cubic_cell_side_angstrom": 11.466, "positions_angstrom": {"Ca": [[1.22, 6.15, 5.3], [10.17, 7.35, 8.55], [5.96, 2.69, 6.95]], "O": [[3.88, 3.31, 6.88], [8.56, 10.14, 2.13], [9.53, 0.26, 8.64], [0.07, 1.44, 4.3], [10.1, 3.2, 5.64], [7.84, 4.26, 2.51], [11.01, 10.55, 1.44], [4.03, 1.57, 8.77], [3.23, 6.85, 1.89], [6.34, 6.45, 9.18], [2.61, 10.86, 9.02], [4.81, 11.12, 10.47], [6.25, 10.24, 0.97], [3.83, 9.04, 3.11], [7.05, 4.13, 8.59], [4.67, 9.94, 5.43], [8.22, 8.04, 5.63], [5.47, 1.0, 5.75], [1.61, 2.6, 8.1], [3.13, 1.87, 2.73], [8.29, 2.01, 7.08], [0.61, 3.63, 10.31], [1.17, 3.84, 5.09], [8.99, 1.04, 4.64], [9.6, 2.7, 1.2], [7.16, 1.89, 1.21], [7.5, 3.23, 4.99], [9.38, 9.44, 7.4], [5.9, 8.72, 10.32], [3.27, 2.56, 0.17], [7.85, 4.18, 11.36], [5.84, 4.99, 4.17], [4.3, 5.0, 0.26], [5.64, 3.05, 10.49], [10.71, 0.03, 6.3], [1.67, 7.68, 3.93], [10.99, 6.12, 10.09], [2.08, 0.03, 0.94], [8.34, 6.04, 7.33], [6.99, 8.51, 7.93], [1.83, 5.72, 11.39], [5.86, 5.54, 6.66], [3.52, 5.68, 5.28], [0.54, 0.95, 9.81], [5.41, 7.52, 4.82], [6.32, 9.62, 3.44], [10.26, 8.09, 2.35], [10.52, 6.68, 6.21], [3.45, 3.99, 9.41], [8.49, 7.76, 10.01], [5.03, 10.83, 7.85], [0.19, 10.19, 8.36], [8.44, 5.65, 4.65], [7.51, 10.83, 10.18], [8.09, 2.15, 9.71], [10.46, 10.37, 3.95], [0.79, 9.92, 10.77], [2.54, 4.28, 2.04], [7.14, 10.47, 6.25], [1.71, 8.96, 1.57], [7.26, 7.8, 1.64], [10.8, 3.77, 3.24], [10.44, 2.68, 8.55], [11.03, 4.85, 0.88], [0.79, 2.49, 1.39]], "Si": [[7.41, 4.59, 4.04], [6.87, 5.63, 7.92], [11.37, 3.06, 4.6], [6.19, 10.25, 10.78], [10.46, 0.3, 4.72], [5.06, 6.01, 5.26], [1.09, 10.89, 9.54], [4.12, 11.44, 9.03], [8.01, 3.2, 1.27], [1.09, 10.28, 0.89], [5.56, 10.99, 6.29], [2.97, 5.52, 1.06], [8.98, 6.6, 5.86], [10.32, 10.72, 7.64], [2.41, 2.66, 1.58], [9.1, 1.8, 8.49], [4.17, 3.66, 10.82], [5.05, 8.96, 4.2], [10.98, 3.43, 1.68], [7.14, 3.44, 10.09], [3.2, 2.89, 8.23], [8.75, 2.35, 5.54], [2.52, 8.1, 2.69], [0.39, 5.13, 10.94], [7.88, 9.15, 6.76], [7.01, 7.93, 9.46], [10.11, 9.63, 2.51], [7.12, 9.3, 2.05], [0.45, 2.47, 9.21]], "Sr": [[9.13, 6.73, 0.75], [3.44, 3.33, 4.55], [4.24, 11.46, 1.78], [8.91, 0.34, 0.28]]}}, "density": {"method": "The volume that VASP's r²SCAN+rVV10 gave after the learned potential's quench.", "known_error": "It was 4% from the measured density (root mean square) in 45 oxide glasses and dense films.", "g_per_cm3": 2.56}, "thermal_conductivity": {"method": "Calculated by the harmonic theory of Allen and Feldman, in r²SCAN+rVV10 without spin, by our plane-wave PAW DFT code. That relaxed the cell's atoms again at its volume, to 0.003 eV/Å, and found its force constants by perturbation theory, at 500 eV and Γ. They were interpolated to 4×4×4 wavevectors, with the long-ranged forces of the Born charges. A mode's diffusivity sums its couplings to the others by the heat flux, and we gave that sum's delta function a Gaussian's standard deviation of 1.4 meV, which is four spacings of the lower half of the modes. The modes have Bose–Einstein statistics, and the structure is frozen at every temperature. Anharmonicity, the long free paths of sound waves, any electrons' heat and a film's interfaces are left out.", "known_error": "It usually reads low, and it failed its check on films. For about 55 bulk oxide glasses at room temperature, it gave a median 0.8 of the measured value, and 0.65 to 1.1 for eight in ten. About a quarter of those were measured as diffusivities, which we multiplied by our own heat capacities. For 19 oxide and nitride films the median was 0.8 too, but that range was 0.5 to 1.6, and it predicted the changes between one laboratory's films no better than assuming none. In–Zn and In–Ga–Zn oxides read 0.45 to 0.75, and no oxide of Hf or Zr could be checked. Other temperatures are nearly unchecked, and the cold values can be much lower still, as Si₃N₄'s was at 100 K.", "at_300_k_w_per_m_k": 0.777, "along_x_y_and_z_at_300_k_w_per_m_k": [0.813, 0.695, 0.824], "by_temperature_w_per_m_k": {"100 K": 0.403, "150 K": 0.548, "200 K": 0.649, "250 K": 0.722, "300 K": 0.777, "400 K": 0.855, "500 K": 0.905, "600 K": 0.939}}, "dielectric_response": {"method": "Perturbation theory in r²SCAN+rVV10 by our DFT code, on a shifted 2×2×2 mesh, with the ions' part from the harmonic modes at Γ. One soft mode can dominate that part in a cell.", "known_error": "These weren't themselves checked against measurements. In 356 oxide cells both constants were a median 2% above those of a method in VASP, whose static constant erred by about 25% against measured oxides. That one was 1.6 to 1.8 times too high for five of nine films with much La or Zr, and only 0.4 to 0.6 of the four highest measured constants, those of Nb₂O₅, SrTa₂O₆, LaLuO₃ and a bismuth borate.", "electronic_dielectric_constant": 2.31, "static_dielectric_constant": 5.89, "mean_born_charges_e": {"Ca": 2.33, "O": -1.66, "Si": 3.15, "Sr": 2.39}}, "run_times": ["r²SCAN+rVV10 relaxation, perturbation theory with a field and Allen–Feldman sums in our DFT code (101 atoms): 518 s on 16 vCPUs (AMD EPYC)."]}